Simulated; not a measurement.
{"formula": "BiMnAlO5", "space_group": "Pbam", "property": "Bader charges", "method": {"name": "r²SCAN+U (U = 1.7 eV on Mn), with Bader's analysis of the density", "program": "our DFT code", "known_error": "In our tests on over 100 crystals, our DFT code's and VASP's mean charges of an element differed by 0.01 e in the median, and by about 0.3 e at most, in perchlorates, where our DFT code's match a calculation with all the electrons."}, "notes": ["Sites are numbered by element in the order of the structure's list, and are given only where an element's atoms differ by 0.05 e or more.", "A Bader charge is not an oxidation state: in a salt it's usually smaller, and in an alloy it also counts how the atoms share the space.", "Our own script averages the atoms' charges, and gives any maximum of the density on a bond between two like atoms of a non-metal or metalloid to those atoms.", "The values leave out spin–orbit coupling.", "The remaining notes are on the crystal's structure and ground state.", "In our tests on oxides, the gap in r²SCAN with a U missed measured ones by 0.5 eV on average, and was about as often too wide as too narrow.", "r²SCAN+U can choose the wrong magnetic order, or give one to a crystal that really has none."], "structure": {"cell": {"a": 7.405, "b": 8.473, "c": 5.67}, "sites": [["Bi", "4g", 0.1413, 0.3341, 0], ["Mn", "4e", 0, 0, 0.2583], ["Al", "4h", 0.1103, 0.6418, 0.5], ["O", "4f", 0, 0.5, 0.2891], ["O", "4g", 0.1551, 0.0523, 0], ["O", "4h", 0.1583, 0.0703, 0.5], ["O", "8i", 0.1034, 0.7938, 0.2604]], "relaxed_in": "r²SCAN+U (U = 1.7 eV on Mn)", "starting_structure": "a calculated one from the Materials Project"}, "values": {"mean_charges_e": {"Bi": 2.05, "Mn": 2.01, "Al": 2.58, "O": -1.33}, "charges_of_unlike_sites_e": {"O1": -1.52, "O2": -1.14, "O3": -1.3, "O4": -1.34}, "mean_basin_volumes_Å3": {"Bi": 15.9, "Mn": 6.6, "Al": 3.6, "O": 12.6}}, "ground_state": {"method": "r²SCAN+U", "program": "our DFT code", "energy_above_hull_meV_per_atom": 15, "magnetic_order": "antiferromagnetic"}, "run_times": {"this_property": ["Our DFT code, r²SCAN+U single point with Bader charges (64 atoms, 64 k-points, spin-polarised): 2.1 min on 16 vCPUs (AMD EPYC)."]}}